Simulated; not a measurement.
{"formula": "CoF2", "space_group": "Pnma", "property": "altermagnetism and spin splitting", "method": {"name": "r²SCAN+U (U = 2.3 eV on Co)", "program": "dft", "known_error": "Its classing of a given order agreed with a second analysis for all 137 antiferromagnets in our tests, and r²SCAN overstated the largest splitting by 40% in the one metal that we set against photoemission (Yang et al., arXiv:2405.12575)."}, "notes": ["These values belong to the calculated collinear order, which may well not be the real one, and another order would have others.", "The remaining notes are on the crystal's structure and ground state.", "In our tests on five chlorides and bromides, the gap in r²SCAN with a U was up to 1.5 eV too narrow. We have tested no fluoride, whose gap may be several eV too narrow.", "r²SCAN+U can choose the wrong magnetic order, or give one to a crystal that really has none."], "caution": "The crystal's structure or ground state is in some doubt; see the notes after the results.", "structure": {"cell": {"a": 9.873, "b": 3.186, "c": 4.593}, "sites": [["Co", "4c", 0.1308, 0.25, 0.0967], ["F", "4c", 0.2586, 0.25, 0.4391], ["F", "4c", 0.486, 0.25, 0.7254]], "relaxed_in": "r²SCAN+U (U = 2.3 eV on Co)", "starting_structure": "a calculated one from the Alexandria database"}, "values": {"is_altermagnet": true, "largest_spin_moment_within_a_sphere_μB": 2.63, "wave_type": "d", "mean_splitting_in_the_top_1_eV_of_filled_states_eV": 0.005, "mean_splitting_in_the_bottom_1_eV_of_empty_states_eV": 0.002, "largest_splitting_in_those_filled_states_eV": 0.051, "is_clearly_below_other_sorts_of_order": false, "best_other_order_less_best_altermagnet_meV_per_magnetic_atom": 0.5}, "measured": ["Measured on CoF2 (P42/mnm): ordered moment 2.57 μB (for Co, at a low temperature).", "Measured on CoF2 (rutile, P42/mnm): ordered moment 2.57 μB (powder, for Co, neutron diffraction)."], "ground_state": {"method": "r²SCAN+U", "program": "dft", "energy_above_hull_meV_per_atom": 42, "magnetic_order": "antiferromagnetic"}, "notes_on_the_results": {"notes": ["In the calculated order, spins are parallel out to 3.19 Å, and opposed in all of the Co–Co pairs at 3.65 Å and in none at 4.59 Å. The real crystal's pattern can be another.", "It is an altermagnet, of d-wave type. No translation or inversion takes one spin's atoms to the other's, but a twofold screw rotation does. So the two spins' bands are split, with a sign that changes across two surfaces through Γ. Of the orders that were searched, the best that isn't an altermagnet lies 0.9 meV per Co higher. That compares the best order of each sort on the structure and k-points of the search's rougher runs, and so leaves out what each gains by relaxing. An order that alternates from cell to cell is no altermagnet. For each of the 7 distinct ways to double the cell, the one that is most like this order was also run, with no atom moved from this order's own relaxed structure. The lowest of those, which alternates across the (100) planes, lies within 0.5 meV per Co of it, which is too close to rank. The energy that is given for the best other order counts the lowest of the doubled cells too.", "The splittings leave out spin–orbit coupling, and are between each band and the same band of the other spin at its k-point. A mean splitting is over a mesh of 1,009 k-points that is skewed to keep off the planes where symmetry allows no splitting. The largest splitting found in the top 1 eV of the filled states is 0.051 eV, between −0.85 and −0.80 eV from the valence top, at a point near k = (0.28, 0.02, 0.13). Bands are paired in order of energy, which understates a splitting where they cross. Here k is in the reciprocal axes of the conventional cell.", "The remaining notes are on the crystal's structure and ground state.", "The crystal's relaxation moved far from the starting structure.", "The crystal lies 42 meV per atom above another structure of this formula, a measured one (COD 2103614) in space group P4_2/mnm."]}, "run_times": {"this_property": ["r²SCAN+U single point with band energies, 2 runs (12 atoms, 270 k-points, bands at 252 k-points, spin-polarised): 24 to 32 s each on 16 vCPUs (Intel Xeon).", "r²SCAN+U single point, 8 runs (spin-polarised): from 12 s (12 atoms, 192 k-points) to 51 s (24 atoms, 96 k-points) on 16 vCPUs (Intel Xeon), summing to 4.3 min.", "Together these used 85 vCPU-minutes."]}}